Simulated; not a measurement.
{"formula": "Ti3CoIr2GaAl2", "space_group": "Amm2", "property": "magnetic moments under pressure", "method": {"name": "r²SCAN, from cells of slightly less and more volume with the shape and atoms relaxed, at 0 K", "program": "dft", "known_error": "In our tests of r²SCAN on three strongly magnetic metals, the net moment's fall with pressure was within 12% of the measured one in two of them, but three times too small in YFe₂, and in 29 crystals whose d ln m/d ln V was 1 or more, another meta-GGA found no magnetic order in half, and typically differed by a factor of two in the rest."}, "notes": ["The values leave out spin–orbit coupling.", "The remaining notes are on the crystal's structure and ground state.", "r²SCAN puts the magnetic metals Cr, Fe and Co too low in energy beside many of their compounds, so one that has been made can seem unstable, most of all where that element is among its competing phases.", "r²SCAN can give a metal moments that are too large, or that the real one lacks, and can choose the wrong order."], "caution": "The crystal's structure or ground state is in some doubt; see the notes after the results.", "values": {"log_moment_slope_with_log_volume": 3.18, "hydrostatic_bulk_modulus_GPa": 184}, "structure": {"cell": {"a": 2.986, "b": 12.299, "c": 7.141}, "sites": [["Ti", "2a", 0, 0, 0], ["Ti", "4d", 0, 0.1895, 0.4206], ["Co", "2a", 0, 0, 0.6109], ["Ir", "4e", 0.5, 0.169, 0.1094], ["Ga", "2b", 0.5, 0, 0.3407], ["Al", "4e", 0.5, 0.1336, 0.7482]], "relaxed_in": "r²SCAN", "starting_structure": "a calculated one from the Open Quantum Materials Database"}, "ground_state": {"method": "r²SCAN", "program": "dft", "energy_above_hull_meV_per_atom": 58, "magnetic_order": "antiferromagnetic", "kind_of_order_is_decided_in_this_method": false}, "notes_on_the_results": {"notes": ["With 2% less and more volume (steps of 0.02 in ln V), and the shape and atoms relaxed, in the same magnetic order, the pressure changes by +3.85 and −3.52 GPa, which is a bulk modulus of 184 GPa. Each 1% of volume changes a by 0.42%, b by 0.28% and c by 0.31%.", "The integral of the spin density's size, which is 0.13 μB per atom, changes by −6.11% when squeezed and by +6.61% when stretched, so d ln m/d ln V is 3.18.", "The remaining notes are on the crystal's structure and ground state.", "The magnetic order is undecided, since the lowest states are too close to rank with confidence."]}, "run_times": {"this_property": ["r²SCAN relaxation in a fixed cell, 9 runs (18 atoms, 330 k-points, spin-polarised): from 67 s (2 steps) to 2.6 min (5 steps) on 16 vCPUs (AMD EPYC), summing to 16 min."]}}